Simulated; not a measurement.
{"material": "amorphous BaMgO₂ on GaN", "family": "amorphous insulators on GaN and silicon carbide", "design": {"channel": "GaN", "host": "Mg", "guest": "Ba", "share": 0.5, "nitrogen": 0}, "what": "one periodic stack of amorphous BaMgO₂ and GaN(0001), with two interfaces", "formula": "Ba28Ga120Mg28H18N120O65", "method": "Quenched from the melt with the learned potential PET-MAD, and partly relaxed in r²SCAN with the channel's inner planes held. The barriers use this stack's line-up, HSE06 edges for the channel, and dielectric-dependent PBE0 edges for the vibrating glass. The channel is two mirrored halves, whose backs are capped with hydrogen and face each other across a gap.", "check_against_measurements": {"summary": "Barriers for holes were compared with 18 photoemission values from three groups, mostly of simple oxides on GaN. A change of insulator within one group's values was 0.63 eV off, against 1.03 eV for predicting no change, but among the metal oxides alone it was hardly better than predicting no change. Barriers for electrons failed the same check (1.6 eV off, no better than no change), and oxynitrides, the interface's own dipole and the other properties are unchecked.", "properties": {"barrier for holes": {"bar": "missed, with an error in a change of 0.63 eV, where 0.5 was allowed and predicting no change gives 1.03", "least_change_taken_as_resolved": "0.65 eV"}}, "failed": {"barrier for electrons": "an error in a change of 1.63 eV, against a bar of 0.50 and 1.60 for predicting no change"}}, "known_limit": "Against 12 measured cases on GaN and SiC, ten of this method's conduction edges were within about 0.8 eV, as often high as low. MgO's was about 3 eV too low, and that of an oxide of Al and Ti 1.5 eV too high. So a change in the barrier for electrons between insulators was no better than predicting none.", "caveats": ["By our own rule, a cell is partly crystallised if its cations' strongest Bragg peak is over half a perfect crystal's. Glassy ones have 0.15 to 0.4 of it, and some lie between.", "The hybrid's gaps of these glasses can miss those of real films by about 2 eV either way. Silica's is 9.9 eV against a measured 8.9 (Afanas'ev and Stesmans, 2000), and MgO's barriers on GaN are 2.3 eV for holes and 0.1 for electrons, against a measured 1.2 and 2.8 (Supardan and colleagues, 2019)."], "against_photoemission": "This very pair wasn't compared. In the check's MgO on GaN, the insulator's conduction edge over the channel's valence edge is 2.91 eV below one group's measured value, and the barrier for holes is 1.12 eV above one group's measured value. This design may miss by another amount.", "quench_ps": 13.8, "partly_crystallised": false, "strongest_bragg_peak_of_the_cations": 0.197, "barriers_ev": {"electrons": 1.716, "holes": -0.18}, "r2scan_gap_at_one_k_point_ev": 1.129, "largest_force_left_ev_angstrom": 0.059, "structure_from_learned_potential": {"lattice_angstrom": [[9.567, 5.524, 0.0], [-9.567, 5.524, 0.0], [0.0, 0.0, 51.99]], "sites_fractional": [["Ga", 0.0071, 0.4993, 0.5439], ["Ga", 0.1641, 0.8332, 0.5409], ["Ga", 0.9983, 0.9886, 0.5431], ["Ga", 0.1875, 0.333, 0.5381], ["Ga", 0.3404, 0.6725, 0.5401], ["Ga", 0.3473, 0.1804, 0.5408], ["Ga", 0.4831, 0.4868, 0.5373], ["Ga", 0.665, 0.8355, 0.5321], ["Ga", 0.4976, 0.0237, 0.5381], ["Ga", 0.6527, 0.3199, 0.5355], ["Ga", 0.8117, 0.6467, 0.5426], ["Ga", 0.8385, 0.1675, 0.5404], ["N", 0.1681, 0.6666, 0.5288], ["N", 0.3237, 0.9997, 0.5265], ["N", 0.1642, 0.1549, 0.5281], ["N", 0.3331, 0.5087, 0.525], ["N", 0.5019, 0.8482, 0.5284], ["N", 0.5025, 0.3392, 0.5238], ["N", 0.6544, 0.6614, 0.5276], ["N", 0.8374, 0.9991, 0.5278], ["N", 0.6751, 0.1665, 0.5254], ["N", 0.8316, 0.4893, 0.5296], ["N", 0.9868, 0.817, 0.5294], ["N", 0.0117, 0.3342, 0.5298], ["Ga", 0.166, 0.6664, 0.4908], ["Ga", 0.3308, 0.9996, 0.4895], ["Ga", 0.1662, 0.1639, 0.4903], ["Ga", 0.3329, 0.5013, 0.4884], ["Ga", 0.4977, 0.8349, 0.4892], ["Ga", 0.4993, 0.3331, 0.4875], ["Ga", 0.666, 0.6639, 0.4891], ["Ga", 0.8371, 0.0027, 0.4894], ["Ga", 0.6681, 0.166, 0.4885], ["Ga", 0.8349, 0.4995, 0.4907], ["Ga", 0.9985, 0.8314, 0.4911], ["Ga", 0.0022, 0.3349, 0.4909], ["N", 0.0, 0.5, 0.4774], ["N", 0.1667, 0.8333, 0.4774], ["N", 0.0, 0.0, 0.4774], ["N", 0.1667, 0.3333, 0.4774], ["N", 0.3333, 0.6667, 0.4774], ["N", 0.3333, 0.1667, 0.4774], ["N", 0.5, 0.5, 0.4774], ["N", 0.6667, 0.8333, 0.4774], ["N", 0.5, 0.0, 0.4774], ["N", 0.6667, 0.3333, 0.4774], ["N", 0.8333, 0.6667, 0.4774], ["N", 0.8333, 0.1667, 0.4774], ["Ga", 0.0, 0.5, 0.4398], ["Ga", 0.1667, 0.8333, 0.4398], ["Ga", 0.0, 0.0, 0.4398], ["Ga", 0.1667, 0.3333, 0.4398], ["Ga", 0.3333, 0.6667, 0.4398], ["Ga", 0.3333, 0.1667, 0.4398], ["Ga", 0.5, 0.5, 0.4398], ["Ga", 0.6667, 0.8333, 0.4398], ["Ga", 0.5, 0.0, 0.4398], ["Ga", 0.6667, 0.3333, 0.4398], ["Ga", 0.8333, 0.6667, 0.4398], ["Ga", 0.8333, 0.1667, 0.4398], ["N", 0.1667, 0.6667, 0.4274], ["N", 0.3333, 1.0, 0.4274], ["N", 0.1667, 0.1667, 0.4274], ["N", 0.3333, 0.5, 0.4274], ["N", 0.5, 0.8333, 0.4274], ["N", 0.5, 0.3333, 0.4274], ["N", 0.6667, 0.6667, 0.4274], ["N", 0.8333, 1.0, 0.4274], ["N", 0.6667, 0.1667, 0.4274], ["N", 0.8333, 0.5, 0.4274], ["N", 0.0, 0.8333, 0.4274], ["N", 1.0, 0.3333, 0.4274], ["Ga", 0.1667, 0.6667, 0.3898], ["Ga", 0.3333, 1.0, 0.3898], ["Ga", 0.1667, 0.1667, 0.3898], ["Ga", 0.3333, 0.5, 0.3898], ["Ga", 0.5, 0.8333, 0.3898], ["Ga", 0.5, 0.3333, 0.3898], ["Ga", 0.6667, 0.6667, 0.3898], ["Ga", 0.8333, 1.0, 0.3898], ["Ga", 0.6667, 0.1667, 0.3898], ["Ga", 0.8333, 0.5, 0.3898], ["Ga", 0.0, 0.8333, 0.3898], ["Ga", 1.0, 0.3333, 0.3898], ["N", 0.0, 0.5, 0.3775], ["N", 0.1667, 0.8333, 0.3775], ["N", 0.0, 0.0, 0.3775], ["N", 0.1667, 0.3333, 0.3775], ["N", 0.3333, 0.6667, 0.3775], ["N", 0.3333, 0.1667, 0.3775], ["N", 0.5, 0.5, 0.3775], ["N", 0.6667, 0.8333, 0.3775], ["N", 0.5, 0.0, 0.3775], ["N", 0.6667, 0.3333, 0.3775], ["N", 0.8333, 0.6667, 0.3775], ["N", 0.8333, 0.1667, 0.3775], ["Ga", 0.0, 0.5, 0.3398], ["Ga", 0.1667, 0.8333, 0.3398], ["Ga", 0.0, 0.0, 0.3398], ["Ga", 0.1667, 0.3333, 0.3398], ["Ga", 0.3333, 0.6667, 0.3398], ["Ga", 0.3333, 0.1667, 0.3398], ["Ga", 0.5, 0.5, 0.3398], ["Ga", 0.6667, 0.8333, 0.3398], ["Ga", 0.5, 0.0, 0.3398], ["Ga", 0.6667, 0.3333, 0.3398], ["Ga", 0.8333, 0.6667, 0.3398], ["Ga", 0.8333, 0.1667, 0.3398], ["N", 0.1667, 0.6667, 0.3275], ["N", 0.3333, 1.0, 0.3275], ["N", 0.1667, 0.1667, 0.3275], ["N", 0.3333, 0.5, 0.3275], ["N", 0.5, 0.8333, 0.3275], ["N", 0.5, 0.3333, 0.3275], ["N", 0.6667, 0.6667, 0.3275], ["N", 0.8333, 1.0, 0.3275], ["N", 0.6667, 0.1667, 0.3275], ["N", 0.8333, 0.5, 0.3275], ["N", 0.0, 0.8333, 0.3275], ["N", 1.0, 0.3333, 0.3275], ["H", 0.3333, 1.0, 0.3079], ["H", 0.1667, 0.1667, 0.3079], ["H", 0.3333, 0.5, 0.3079], ["H", 0.5, 0.8333, 0.3079], ["H", 0.6667, 0.6667, 0.3079], ["H", 0.6667, 0.1667, 0.3079], ["H", 0.8333, 0.5, 0.3079], ["H", 0.0, 0.8333, 0.3079], ["H", 1.0, 0.3333, 0.3079], ["Ga", 0.0042, 0.4984, 0.006], ["Ga", 0.1582, 0.826, 0.9975], ["Ga", 0.0082, 0.0097, 0.9987], ["Ga", 0.1614, 0.333, 0.0018], ["Ga", 0.3344, 0.661, 0.9965], ["Ga", 0.337, 0.1684, 0.9988], ["Ga", 0.4967, 0.4968, 0.9993], ["Ga", 0.6752, 0.8356, 0.9989], ["Ga", 0.4986, 0.9985, 0.0064], ["Ga", 0.6689, 0.3351, 0.9982], ["Ga", 0.835, 0.6683, 0.0072], ["Ga", 0.8322, 0.1662, 0.9982], ["N", 0.1721, 0.6665, 0.0115], ["N", 0.3277, 0.994, 0.0114], ["N", 0.1731, 0.1709, 0.0129], ["N", 0.3339, 0.5007, 0.0125], ["N", 0.5019, 0.8308, 0.0108], ["N", 0.5038, 0.3349, 0.0122], ["N", 0.6648, 0.6641, 0.0123], ["N", 0.8373, 0.0023, 0.0119], ["N", 0.6659, 0.1674, 0.012], ["N", 0.8369, 0.5011, 0.0128], ["N", 0.0003, 0.8379, 0.0126], ["N", 0.9911, 0.3281, 0.0144], ["Ga", 0.1698, 0.6686, 0.0499], ["Ga", 0.331, 1.0, 0.05], ["Ga", 0.1678, 0.1672, 0.0499], ["Ga", 0.3335, 0.5002, 0.0497], ["Ga", 0.5, 0.8308, 0.0499], ["Ga", 0.5, 0.3335, 0.0494], ["Ga", 0.664, 0.666, 0.0506], ["Ga", 0.8345, 0.0007, 0.0493], ["Ga", 0.6689, 0.1686, 0.0502], ["Ga", 0.8325, 0.4982, 0.0513], ["Ga", 0.0023, 0.8367, 0.0505], ["Ga", 0.9989, 0.331, 0.0513], ["N", 0.0, 0.5, 0.0623], ["N", 0.1667, 0.8333, 0.0623], ["N", 0.0, 0.0, 0.0623], ["N", 0.1667, 0.3333, 0.0623], ["N", 0.3333, 0.6667, 0.0623], ["N", 0.3333, 0.1667, 0.0623], ["N", 0.5, 0.5, 0.0623], ["N", 0.6667, 0.8333, 0.0623], ["N", 0.5, 0.0, 0.0623], ["N", 0.6667, 0.3333, 0.0623], ["N", 0.8333, 0.6667, 0.0623], ["N", 0.8333, 0.1667, 0.0623], ["Ga", 0.0, 0.5, 0.0999], ["Ga", 0.1667, 0.8333, 0.0999], ["Ga", 0.0, 0.0, 0.0999], ["Ga", 0.1667, 0.3333, 0.0999], ["Ga", 0.3333, 0.6667, 0.0999], ["Ga", 0.3333, 0.1667, 0.0999], ["Ga", 0.5, 0.5, 0.0999], ["Ga", 0.6667, 0.8333, 0.0999], ["Ga", 0.5, 0.0, 0.0999], ["Ga", 0.6667, 0.3333, 0.0999], ["Ga", 0.8333, 0.6667, 0.0999], ["Ga", 0.8333, 0.1667, 0.0999], ["N", 0.1667, 0.6667, 0.1122], ["N", 0.3333, 1.0, 0.1122], ["N", 0.1667, 0.1667, 0.1122], ["N", 0.3333, 0.5, 0.1122], ["N", 0.5, 0.8333, 0.1122], ["N", 0.5, 0.3333, 0.1122], ["N", 0.6667, 0.6667, 0.1122], ["N", 0.8333, 1.0, 0.1122], ["N", 0.6667, 0.1667, 0.1122], ["N", 0.8333, 0.5, 0.1122], ["N", 0.0, 0.8333, 0.1122], ["N", 1.0, 0.3333, 0.1122], ["Ga", 0.1667, 0.6667, 0.1499], ["Ga", 0.3333, 1.0, 0.1499], ["Ga", 0.1667, 0.1667, 0.1499], ["Ga", 0.3333, 0.5, 0.1499], ["Ga", 0.5, 0.8333, 0.1499], ["Ga", 0.5, 0.3333, 0.1499], ["Ga", 0.6667, 0.6667, 0.1499], ["Ga", 0.8333, 1.0, 0.1499], ["Ga", 0.6667, 0.1667, 0.1499], ["Ga", 0.8333, 0.5, 0.1499], ["Ga", 0.0, 0.8333, 0.1499], ["Ga", 1.0, 0.3333, 0.1499], ["N", 0.0, 0.5, 0.1622], ["N", 0.1667, 0.8333, 0.1622], ["N", 0.0, 0.0, 0.1622], ["N", 0.1667, 0.3333, 0.1622], ["N", 0.3333, 0.6667, 0.1622], ["N", 0.3333, 0.1667, 0.1622], ["N", 0.5, 0.5, 0.1622], ["N", 0.6667, 0.8333, 0.1622], ["N", 0.5, 0.0, 0.1622], ["N", 0.6667, 0.3333, 0.1622], ["N", 0.8333, 0.6667, 0.1622], ["N", 0.8333, 0.1667, 0.1622], ["Ga", 0.0, 0.5, 0.1998], ["Ga", 0.1667, 0.8333, 0.1998], ["Ga", 0.0, 0.0, 0.1998], ["Ga", 0.1667, 0.3333, 0.1998], ["Ga", 0.3333, 0.6667, 0.1998], ["Ga", 0.3333, 0.1667, 0.1998], ["Ga", 0.5, 0.5, 0.1998], ["Ga", 0.6667, 0.8333, 0.1998], ["Ga", 0.5, 0.0, 0.1998], ["Ga", 0.6667, 0.3333, 0.1998], ["Ga", 0.8333, 0.6667, 0.1998], ["Ga", 0.8333, 0.1667, 0.1998], ["N", 0.1667, 0.6667, 0.2121], ["N", 0.3333, 1.0, 0.2121], ["N", 0.1667, 0.1667, 0.2121], ["N", 0.3333, 0.5, 0.2121], ["N", 0.5, 0.8333, 0.2121], ["N", 0.5, 0.3333, 0.2121], ["N", 0.6667, 0.6667, 0.2121], ["N", 0.8333, 1.0, 0.2121], ["N", 0.6667, 0.1667, 0.2121], ["N", 0.8333, 0.5, 0.2121], ["N", 0.0, 0.8333, 0.2121], ["N", 1.0, 0.3333, 0.2121], ["H", 0.3333, 1.0, 0.2318], ["H", 0.1667, 0.1667, 0.2318], ["H", 0.3333, 0.5, 0.2318], ["H", 0.5, 0.8333, 0.2318], ["H", 0.6667, 0.6667, 0.2318], ["H", 0.6667, 0.1667, 0.2318], ["H", 0.8333, 0.5, 0.2318], ["H", 0.0, 0.8333, 0.2318], ["H", 1.0, 0.3333, 0.2318], ["Ba", 0.468, 0.9655, 0.8421], ["Mg", 0.7339, 0.987, 0.9435], ["O", 0.6259, 0.4518, 0.8109], ["O", 0.5355, 0.0823, 0.62], ["Ba", 0.3195, 0.8589, 0.9333], ["Mg", 0.2217, 0.695, 0.5879], ["O", 0.0754, 0.1651, 0.7986], ["O", 0.6498, 0.6388, 0.7403], ["Mg", 0.2912, 0.4439, 0.95], ["Ba", 0.2726, 0.6967, 0.7731], ["O", 0.2872, 0.1718, 0.8354], ["Ba", 0.3446, 0.2102, 0.8863], ["O", 0.4899, 0.3979, 0.707], ["O", 0.2845, 0.4543, 0.802], ["O", 0.5348, 0.1597, 0.7979], ["Mg", 0.2716, 0.6236, 0.7047], ["O", 0.673, 0.9525, 0.8649], ["Mg", 0.5697, 0.0166, 0.7811], ["Mg", 0.8537, 0.7374, 0.7483], ["O", 0.828, 0.1603, 0.9635], ["Ba", 0.6502, 0.559, 0.885], ["O", 0.4893, 0.8451, 0.8026], ["O", 0.0814, 0.2732, 0.8567], ["O", 0.0442, 0.0427, 0.9645], ["O", 0.3969, 0.3202, 0.7626], ["O", 0.8551, 0.4653, 0.6317], ["O", 0.4646, 0.9372, 0.7491], ["O", 0.5937, 0.7434, 0.6325], ["O", 0.8203, 0.166, 0.5749], ["Ba", 0.8878, 0.2423, 0.671], ["O", 0.0919, 0.3871, 0.6357], ["O", 0.5827, 0.2621, 0.8549], ["Mg", 0.2249, 0.3138, 0.7742], ["O", 0.7354, 0.5883, 0.575], ["Ba", 0.9525, 0.7508, 0.6024], ["O", 0.3898, 0.0964, 0.6752], ["O", 0.1966, 0.6984, 0.6245], ["O", 0.7575, 0.366, 0.6962], ["O", 0.8932, 0.0486, 0.9216], ["Mg", 0.0393, 0.5071, 0.6197], ["Mg", 0.0136, 0.1904, 0.9469], ["Mg", 0.2021, 0.2899, 0.8276], ["Ba", 0.4746, 0.5429, 0.6018], ["O", 0.4315, 0.4647, 0.8545], ["O", 0.1891, 0.9896, 0.9135], ["Ba", 0.5206, 0.63, 0.8124], ["O", 0.8826, 0.922, 0.7525], ["Mg", 0.8352, 0.3094, 0.7723], ["Mg", 0.2053, 0.9377, 0.6811], ["O", 0.2041, 0.7638, 0.6985], ["Mg", 0.9433, 0.0959, 0.7701], ["Ba", 0.7234, 0.3099, 0.5953], ["Ba", 0.1302, 0.822, 0.8706], ["O", 0.7768, 0.11, 0.7757], ["O", 0.7069, 0.6188, 0.6727], ["Ba", 0.5922, 0.3356, 0.66], ["O", 0.1244, 0.3545, 0.969], ["O", 0.4842, 0.4962, 0.9634], ["O", 0.5236, 0.6712, 0.9096], ["O", 0.1933, 0.8457, 0.5758], ["Mg", 0.2454, 0.4803, 0.6587], ["O", 0.7051, 0.3584, 0.755], ["O", 0.9937, 0.9753, 0.5779], ["Ba", 0.9606, 0.6195, 0.6713], ["Mg", 0.0928, 0.7948, 0.7262], ["O", 0.3759, 0.6777, 0.5747], ["Mg", 0.2106, 0.1179, 0.9414], ["Mg", 0.999, 0.036, 0.724], ["O", 0.1348, 0.4238, 0.6925], ["O", 0.8665, 0.0349, 0.699], ["Mg", 0.5344, 0.6108, 0.6618], ["O", 0.9899, 0.4351, 0.749], ["O", 0.1129, 0.79, 0.9644], ["Ba", 0.2638, 0.5011, 0.8804], ["Ba", 0.2227, 0.0208, 0.7947], ["O", 0.8977, 0.7584, 0.8876], ["Mg", 0.5438, 0.8485, 0.8941], ["Ba", 0.6529, 0.9447, 0.6025], ["Ba", 0.9317, 0.8159, 0.9361], ["O", 0.2188, 0.2893, 0.9253], ["O", 0.0312, 0.5201, 0.5797], ["Ba", 0.4062, 0.8536, 0.654], ["O", 0.5784, 0.9754, 0.9249], ["O", 0.0924, 0.8926, 0.6489], ["Ba", 0.8561, 0.8892, 0.6613], ["O", 0.3879, 0.4231, 0.6477], ["O", 0.6893, 0.363, 0.9643], ["Mg", 0.5308, 0.682, 0.9464], ["O", 0.339, 0.3481, 0.5629], ["Mg", 0.6874, 0.5553, 0.7082], ["O", 0.1241, 0.9757, 0.7107], ["O", 0.851, 0.0708, 0.6324], ["Ba", 0.3017, 0.0375, 0.6124], ["O", 0.6926, 0.8236, 0.9642], ["O", 0.8603, 0.3682, 0.8092], ["Ba", 0.8726, 0.1694, 0.8274], ["Ba", 0.9215, 0.0106, 0.8783], ["Mg", 0.8518, 0.4548, 0.7293], ["Ba", 0.7158, 0.2446, 0.9223], ["Ba", 0.262, 0.2494, 0.6901], ["O", 0.1502, 0.8063, 0.8234], ["Ba", 0.9324, 0.6218, 0.803], ["Mg", 0.5212, 0.3505, 0.9499], ["O", 0.398, 0.6531, 0.6769], ["Mg", 0.4554, 0.4813, 0.7384], ["Mg", 0.474, 0.3327, 0.8359], ["Mg", 0.6752, 0.307, 0.8217], ["Mg", 0.1096, 0.3876, 0.7304], ["Ba", 0.505, 0.1659, 0.7249], ["O", 0.8918, 0.6459, 0.7188], ["O", 0.3417, 0.7876, 0.8842], ["O", 0.5031, 0.1761, 0.5617], ["O", 0.0927, 0.2165, 0.7437], ["Ba", 0.0357, 0.2034, 0.6019], ["O", 0.3515, 0.6527, 0.9613], ["O", 0.3672, 0.1747, 0.9643], ["O", 0.559, 0.3438, 0.9144], ["Ba", 0.6533, 0.8776, 0.7319], ["O", 0.3107, 0.5457, 0.7371], ["O", 0.0439, 0.7678, 0.7632], ["Mg", 0.5612, 0.3366, 0.779]]}, "structure_after_r2scan": {"lattice_angstrom": [[9.567, 5.524, 0.0], [-9.567, 5.524, 0.0], [0.0, 0.0, 51.99]], "sites_fractional": [["Ga", 0.0072, 0.5013, 0.5439], ["Ga", 0.1644, 0.8364, 0.5407], ["Ga", 0.0007, 0.994, 0.5432], ["Ga", 0.1893, 0.335, 0.5389], ["Ga", 0.3401, 0.6734, 0.5399], ["Ga", 0.3487, 0.1811, 0.5412], ["Ga", 0.4863, 0.4891, 0.5387], ["Ga", 0.666, 0.8374, 0.5329], ["Ga", 0.4983, 0.0243, 0.538], ["Ga", 0.6533, 0.3202, 0.5361], ["Ga", 0.8108, 0.6478, 0.5421], ["Ga", 0.8351, 0.1681, 0.5414], ["N", 0.1682, 0.6685, 0.5285], ["N", 0.3251, 0.0017, 0.5262], ["N", 0.1674, 0.1586, 0.528], ["N", 0.3353, 0.5101, 0.5253], ["N", 0.5023, 0.8489, 0.5281], ["N", 0.5031, 0.3406, 0.5242], ["N", 0.6547, 0.6637, 0.5272], ["N", 0.8377, 0.0018, 0.528], ["N", 0.675, 0.1676, 0.525], ["N", 0.8318, 0.4906, 0.5294], ["N", 0.9865, 0.82, 0.5294], ["N", 0.0113, 0.3344, 0.5303], ["Ga", 0.1661, 0.6667, 0.4909], ["Ga", 0.3311, 0.0, 0.4896], ["Ga", 0.1668, 0.1646, 0.4905], ["Ga", 0.3333, 0.5012, 0.4889], ["Ga", 0.4981, 0.8352, 0.4895], ["Ga", 0.4993, 0.3334, 0.488], ["Ga", 0.6655, 0.6643, 0.4893], ["Ga", 0.837, 0.003, 0.4899], ["Ga", 0.6682, 0.1664, 0.4886], ["Ga", 0.8346, 0.4993, 0.4909], ["Ga", 0.9981, 0.8316, 0.4914], ["Ga", 0.0023, 0.3347, 0.4914], ["N", 0.0, 0.5, 0.4774], ["N", 0.1667, 0.8333, 0.4774], ["N", 0.0, 0.0, 0.4774], ["N", 0.1667, 0.3333, 0.4774], ["N", 0.3333, 0.6667, 0.4774], ["N", 0.3333, 0.1667, 0.4774], ["N", 0.5, 0.5, 0.4774], ["N", 0.6667, 0.8333, 0.4774], ["N", 0.5, 0.0, 0.4774], ["N", 0.6667, 0.3333, 0.4774], ["N", 0.8333, 0.6667, 0.4774], ["N", 0.8333, 0.1667, 0.4774], ["Ga", 0.0, 0.5, 0.4398], ["Ga", 0.1667, 0.8333, 0.4398], ["Ga", 0.0, 0.0, 0.4398], ["Ga", 0.1667, 0.3333, 0.4398], ["Ga", 0.3333, 0.6667, 0.4398], ["Ga", 0.3333, 0.1667, 0.4398], ["Ga", 0.5, 0.5, 0.4398], ["Ga", 0.6667, 0.8333, 0.4398], ["Ga", 0.5, 0.0, 0.4398], ["Ga", 0.6667, 0.3333, 0.4398], ["Ga", 0.8333, 0.6667, 0.4398], ["Ga", 0.8333, 0.1667, 0.4398], ["N", 0.1667, 0.6667, 0.4274], ["N", 0.3333, 1.0, 0.4274], ["N", 0.1667, 0.1667, 0.4274], ["N", 0.3333, 0.5, 0.4274], ["N", 0.5, 0.8333, 0.4274], ["N", 0.5, 0.3333, 0.4274], ["N", 0.6667, 0.6667, 0.4274], ["N", 0.8333, 1.0, 0.4274], ["N", 0.6667, 0.1667, 0.4274], ["N", 0.8333, 0.5, 0.4274], ["N", 0.0, 0.8333, 0.4274], ["N", 1.0, 0.3333, 0.4274], ["Ga", 0.1667, 0.6667, 0.3898], ["Ga", 0.3333, 1.0, 0.3898], ["Ga", 0.1667, 0.1667, 0.3898], ["Ga", 0.3333, 0.5, 0.3898], ["Ga", 0.5, 0.8333, 0.3898], ["Ga", 0.5, 0.3333, 0.3898], ["Ga", 0.6667, 0.6667, 0.3898], ["Ga", 0.8333, 1.0, 0.3898], ["Ga", 0.6667, 0.1667, 0.3898], ["Ga", 0.8333, 0.5, 0.3898], ["Ga", 0.0, 0.8333, 0.3898], ["Ga", 1.0, 0.3333, 0.3898], ["N", 0.0, 0.5, 0.3775], ["N", 0.1667, 0.8333, 0.3775], ["N", 0.0, 0.0, 0.3775], ["N", 0.1667, 0.3333, 0.3775], ["N", 0.3333, 0.6667, 0.3775], ["N", 0.3333, 0.1667, 0.3775], ["N", 0.5, 0.5, 0.3775], ["N", 0.6667, 0.8333, 0.3775], ["N", 0.5, 0.0, 0.3775], ["N", 0.6667, 0.3333, 0.3775], ["N", 0.8333, 0.6667, 0.3775], ["N", 0.8333, 0.1667, 0.3775], ["Ga", 0.0, 0.5, 0.3398], ["Ga", 0.1667, 0.8333, 0.3398], ["Ga", 0.0, 0.0, 0.3398], ["Ga", 0.1667, 0.3333, 0.3398], ["Ga", 0.3333, 0.6667, 0.3398], ["Ga", 0.3333, 0.1667, 0.3398], ["Ga", 0.5, 0.5, 0.3398], ["Ga", 0.6667, 0.8333, 0.3398], ["Ga", 0.5, 0.0, 0.3398], ["Ga", 0.6667, 0.3333, 0.3398], ["Ga", 0.8333, 0.6667, 0.3398], ["Ga", 0.8333, 0.1667, 0.3398], ["N", 0.1667, 0.6667, 0.3275], ["N", 0.3333, 1.0, 0.3275], ["N", 0.1667, 0.1667, 0.3275], ["N", 0.3333, 0.5, 0.3275], ["N", 0.5, 0.8333, 0.3275], ["N", 0.5, 0.3333, 0.3275], ["N", 0.6667, 0.6667, 0.3275], ["N", 0.8333, 1.0, 0.3275], ["N", 0.6667, 0.1667, 0.3275], ["N", 0.8333, 0.5, 0.3275], ["N", 0.0, 0.8333, 0.3275], ["N", 1.0, 0.3333, 0.3275], ["H", 0.3333, 1.0, 0.3079], ["H", 0.1667, 0.1667, 0.3079], ["H", 0.3333, 0.5, 0.3079], ["H", 0.5, 0.8333, 0.3079], ["H", 0.6667, 0.6667, 0.3079], ["H", 0.6667, 0.1667, 0.3079], ["H", 0.8333, 0.5, 0.3079], ["H", 0.0, 0.8333, 0.3079], ["H", 1.0, 0.3333, 0.3079], ["Ga", 0.0037, 0.4987, 0.0039], ["Ga", 0.1518, 0.8212, 0.9979], ["Ga", 0.0053, 0.0089, 0.999], ["Ga", 0.1594, 0.3328, 0.0012], ["Ga", 0.3324, 0.6598, 0.9972], ["Ga", 0.3338, 0.1667, 0.9989], ["Ga", 0.4949, 0.4954, 0.999], ["Ga", 0.6736, 0.8348, 0.9989], ["Ga", 0.4972, 0.9981, 0.0057], ["Ga", 0.6671, 0.3339, 0.9974], ["Ga", 0.837, 0.668, 0.0052], ["Ga", 0.8303, 0.1659, 0.9979], ["N", 0.1706, 0.665, 0.0121], ["N", 0.3248, 0.9915, 0.0112], ["N", 0.171, 0.1709, 0.0129], ["N", 0.3326, 0.4991, 0.0127], ["N", 0.5009, 0.8306, 0.0111], ["N", 0.5019, 0.3333, 0.012], ["N", 0.6654, 0.6629, 0.0118], ["N", 0.8349, 0.0019, 0.012], ["N", 0.6641, 0.1669, 0.012], ["N", 0.836, 0.4999, 0.0123], ["N", 0.9984, 0.8386, 0.0131], ["N", 0.9897, 0.3286, 0.014], ["Ga", 0.1688, 0.6675, 0.0498], ["Ga", 0.3305, 0.9993, 0.0497], ["Ga", 0.1675, 0.1675, 0.0497], ["Ga", 0.3332, 0.4998, 0.0496], ["Ga", 0.4999, 0.831, 0.0497], ["Ga", 0.5, 0.3335, 0.0492], ["Ga", 0.6647, 0.6658, 0.0499], ["Ga", 0.8342, 0.0008, 0.0492], ["Ga", 0.6686, 0.1687, 0.0498], ["Ga", 0.8328, 0.4985, 0.0505], ["Ga", 0.0011, 0.8361, 0.0504], ["Ga", 0.9986, 0.3315, 0.0508], ["N", 0.0, 0.5, 0.0623], ["N", 0.1667, 0.8333, 0.0623], ["N", 0.0, 0.0, 0.0623], ["N", 0.1667, 0.3333, 0.0623], ["N", 0.3333, 0.6667, 0.0623], ["N", 0.3333, 0.1667, 0.0623], ["N", 0.5, 0.5, 0.0623], ["N", 0.6667, 0.8333, 0.0623], ["N", 0.5, 0.0, 0.0623], ["N", 0.6667, 0.3333, 0.0623], ["N", 0.8333, 0.6667, 0.0623], ["N", 0.8333, 0.1667, 0.0623], ["Ga", 0.0, 0.5, 0.0999], ["Ga", 0.1667, 0.8333, 0.0999], ["Ga", 0.0, 0.0, 0.0999], ["Ga", 0.1667, 0.3333, 0.0999], ["Ga", 0.3333, 0.6667, 0.0999], ["Ga", 0.3333, 0.1667, 0.0999], ["Ga", 0.5, 0.5, 0.0999], ["Ga", 0.6667, 0.8333, 0.0999], ["Ga", 0.5, 0.0, 0.0999], ["Ga", 0.6667, 0.3333, 0.0999], ["Ga", 0.8333, 0.6667, 0.0999], ["Ga", 0.8333, 0.1667, 0.0999], ["N", 0.1667, 0.6667, 0.1122], ["N", 0.3333, 1.0, 0.1122], ["N", 0.1667, 0.1667, 0.1122], ["N", 0.3333, 0.5, 0.1122], ["N", 0.5, 0.8333, 0.1122], ["N", 0.5, 0.3333, 0.1122], ["N", 0.6667, 0.6667, 0.1122], ["N", 0.8333, 1.0, 0.1122], ["N", 0.6667, 0.1667, 0.1122], ["N", 0.8333, 0.5, 0.1122], ["N", 0.0, 0.8333, 0.1122], ["N", 1.0, 0.3333, 0.1122], ["Ga", 0.1667, 0.6667, 0.1499], ["Ga", 0.3333, 1.0, 0.1499], ["Ga", 0.1667, 0.1667, 0.1499], ["Ga", 0.3333, 0.5, 0.1499], ["Ga", 0.5, 0.8333, 0.1499], ["Ga", 0.5, 0.3333, 0.1499], ["Ga", 0.6667, 0.6667, 0.1499], ["Ga", 0.8333, 1.0, 0.1499], ["Ga", 0.6667, 0.1667, 0.1499], ["Ga", 0.8333, 0.5, 0.1499], ["Ga", 0.0, 0.8333, 0.1499], ["Ga", 1.0, 0.3333, 0.1499], ["N", 0.0, 0.5, 0.1622], ["N", 0.1667, 0.8333, 0.1622], ["N", 0.0, 0.0, 0.1622], ["N", 0.1667, 0.3333, 0.1622], ["N", 0.3333, 0.6667, 0.1622], ["N", 0.3333, 0.1667, 0.1622], ["N", 0.5, 0.5, 0.1622], ["N", 0.6667, 0.8333, 0.1622], ["N", 0.5, 0.0, 0.1622], ["N", 0.6667, 0.3333, 0.1622], ["N", 0.8333, 0.6667, 0.1622], ["N", 0.8333, 0.1667, 0.1622], ["Ga", 0.0, 0.5, 0.1998], ["Ga", 0.1667, 0.8333, 0.1998], ["Ga", 0.0, 0.0, 0.1998], ["Ga", 0.1667, 0.3333, 0.1998], ["Ga", 0.3333, 0.6667, 0.1998], ["Ga", 0.3333, 0.1667, 0.1998], ["Ga", 0.5, 0.5, 0.1998], ["Ga", 0.6667, 0.8333, 0.1998], ["Ga", 0.5, 0.0, 0.1998], ["Ga", 0.6667, 0.3333, 0.1998], ["Ga", 0.8333, 0.6667, 0.1998], ["Ga", 0.8333, 0.1667, 0.1998], ["N", 0.1667, 0.6667, 0.2121], ["N", 0.3333, 1.0, 0.2121], ["N", 0.1667, 0.1667, 0.2121], ["N", 0.3333, 0.5, 0.2121], ["N", 0.5, 0.8333, 0.2121], ["N", 0.5, 0.3333, 0.2121], ["N", 0.6667, 0.6667, 0.2121], ["N", 0.8333, 1.0, 0.2121], ["N", 0.6667, 0.1667, 0.2121], ["N", 0.8333, 0.5, 0.2121], ["N", 0.0, 0.8333, 0.2121], ["N", 1.0, 0.3333, 0.2121], ["H", 0.3333, 1.0, 0.2318], ["H", 0.1667, 0.1667, 0.2318], ["H", 0.3333, 0.5, 0.2318], ["H", 0.5, 0.8333, 0.2318], ["H", 0.6667, 0.6667, 0.2318], ["H", 0.6667, 0.1667, 0.2318], ["H", 0.8333, 0.5, 0.2318], ["H", 0.0, 0.8333, 0.2318], ["H", 1.0, 0.3333, 0.2318], ["Ba", 0.4222, 0.9385, 0.8426], ["Mg", 0.7208, 0.985, 0.9435], ["O", 0.5765, 0.4282, 0.8107], ["O", 0.5236, 0.1052, 0.6252], ["Ba", 0.2917, 0.8365, 0.9341], ["Mg", 0.2191, 0.702, 0.587], ["O", 0.0196, 0.1338, 0.7998], ["O", 0.5875, 0.6078, 0.7435], ["Mg", 0.2847, 0.4411, 0.9487], ["Ba", 0.2151, 0.6659, 0.7751], ["O", 0.2399, 0.1562, 0.837], ["Ba", 0.3107, 0.1872, 0.8861], ["O", 0.4341, 0.3698, 0.7088], ["O", 0.2279, 0.4268, 0.8023], ["O", 0.4814, 0.132, 0.7997], ["Mg", 0.2142, 0.5956, 0.7068], ["O", 0.636, 0.9381, 0.8662], ["Mg", 0.5182, 0.9914, 0.782], ["Mg", 0.7934, 0.7085, 0.751], ["O", 0.8206, 0.1572, 0.9634], ["Ba", 0.6139, 0.5406, 0.8852], ["O", 0.4389, 0.8191, 0.8035], ["O", 0.0339, 0.2589, 0.8578], ["O", 0.0362, 0.0393, 0.9649], ["O", 0.3377, 0.2849, 0.764], ["O", 0.8501, 0.5119, 0.627], ["O", 0.4114, 0.9123, 0.7502], ["O", 0.5491, 0.7392, 0.6358], ["O", 0.8021, 0.1636, 0.5755], ["Ba", 0.841, 0.2189, 0.6722], ["O", 0.0469, 0.387, 0.637], ["O", 0.5391, 0.247, 0.856], ["Mg", 0.1668, 0.2819, 0.7753], ["O", 0.7229, 0.5847, 0.5735], ["Ba", 0.9373, 0.7518, 0.6026], ["O", 0.3328, 0.0662, 0.6765], ["O", 0.1981, 0.7167, 0.6233], ["O", 0.7119, 0.3387, 0.6956], ["O", 0.8788, 0.0374, 0.9217], ["Mg", 0.0302, 0.5277, 0.6197], ["Mg", 0.0041, 0.1857, 0.9462], ["Mg", 0.1474, 0.2659, 0.8282], ["Ba", 0.4529, 0.5419, 0.6039], ["O", 0.3975, 0.4534, 0.8553], ["O", 0.1678, 0.9701, 0.9155], ["Ba", 0.4688, 0.6019, 0.8109], ["O", 0.8184, 0.8925, 0.753], ["Mg", 0.7828, 0.2856, 0.7732], ["Mg", 0.1491, 0.9058, 0.6822], ["O", 0.1438, 0.733, 0.7004], ["Mg", 0.886, 0.0655, 0.7713], ["Ba", 0.709, 0.3186, 0.5975], ["Ba", 0.0907, 0.7878, 0.8723], ["O", 0.7255, 0.0875, 0.7781], ["O", 0.6531, 0.5962, 0.675], ["Ba", 0.5305, 0.3062, 0.6624], ["O", 0.1195, 0.3542, 0.9687], ["O", 0.4765, 0.4919, 0.9634], ["O", 0.4899, 0.651, 0.911], ["O", 0.1918, 0.8528, 0.5753], ["Mg", 0.199, 0.459, 0.6607], ["O", 0.6453, 0.3216, 0.7551], ["O", 0.0002, 0.9914, 0.5779], ["Ba", 0.8998, 0.5877, 0.6735], ["Mg", 0.0316, 0.7663, 0.728], ["O", 0.3741, 0.6831, 0.5745], ["Mg", 0.1999, 0.1105, 0.9418], ["Mg", 0.9336, 0.0039, 0.7244], ["O", 0.0849, 0.3936, 0.6939], ["O", 0.801, 0.0045, 0.6993], ["Mg", 0.4851, 0.5933, 0.6638], ["O", 0.9353, 0.4113, 0.7497], ["O", 0.0769, 0.7557, 0.9668], ["Ba", 0.2281, 0.4802, 0.8815], ["Ba", 0.1771, 0.9986, 0.7967], ["O", 0.862, 0.7425, 0.8883], ["Mg", 0.5116, 0.8284, 0.895], ["Ba", 0.6184, 0.9516, 0.6053], ["Ba", 0.9123, 0.8117, 0.9359], ["O", 0.2019, 0.2786, 0.9255], ["O", 0.0322, 0.526, 0.5793], ["Ba", 0.3803, 0.8422, 0.6582], ["O", 0.5554, 0.9599, 0.9259], ["O", 0.0455, 0.8687, 0.6493], ["Ba", 0.8096, 0.865, 0.662], ["O", 0.3418, 0.4085, 0.648], ["O", 0.6814, 0.3585, 0.9635], ["Mg", 0.5199, 0.6805, 0.947], ["O", 0.3406, 0.3521, 0.5636], ["Mg", 0.6275, 0.5333, 0.7106], ["O", 0.0593, 0.9436, 0.7108], ["O", 0.8246, 0.0585, 0.6328], ["Ba", 0.2682, 0.0143, 0.617], ["O", 0.6847, 0.8216, 0.9642], ["O", 0.8104, 0.3491, 0.8098], ["Ba", 0.8201, 0.1471, 0.8279], ["Ba", 0.8861, 0.994, 0.8772], ["Mg", 0.7929, 0.4237, 0.7298], ["Ba", 0.6835, 0.2244, 0.9173], ["Ba", 0.2022, 0.2188, 0.6932], ["O", 0.1106, 0.7848, 0.8256], ["Ba", 0.8831, 0.6032, 0.8055], ["Mg", 0.511, 0.343, 0.9498], ["O", 0.348, 0.6312, 0.6799], ["Mg", 0.3957, 0.4497, 0.7405], ["Mg", 0.4271, 0.3158, 0.8363], ["Mg", 0.6247, 0.2839, 0.8223], ["Mg", 0.0529, 0.3591, 0.732], ["Ba", 0.4438, 0.1337, 0.7269], ["O", 0.8295, 0.6158, 0.7213], ["O", 0.3067, 0.7629, 0.8865], ["O", 0.5059, 0.1756, 0.5616], ["O", 0.0347, 0.1854, 0.7444], ["Ba", 0.0138, 0.2022, 0.6038], ["O", 0.3427, 0.6497, 0.9623], ["O", 0.3575, 0.168, 0.9645], ["O", 0.5314, 0.3242, 0.9141], ["Ba", 0.587, 0.8409, 0.7324], ["O", 0.2535, 0.5162, 0.739], ["O", 0.9866, 0.7457, 0.7655], ["Mg", 0.5074, 0.3083, 0.7796]]}, "definitions": "The barrier for holes is the channel's valence edge less the insulator's, and that for electrons is the insulator's conduction edge less the channel's. By our own rule, the glass's valence edge passes over one filled level for every 20 anions, which in oxides usually puts it 0.2 to 0.7 eV under the highest, and with nitrogen can put it further. Its conduction edge passes over up to as many empty levels that are spread over fewer than ten atoms.", "run_times": ["r²SCAN and HSE06 on the channel's crystal (4 atoms): 11 s on 16 vCPUs (Intel Xeon).", "melt, quench and vibrations of the glass with PET-MAD, 6 runs (108 atoms): 1,715 to 1,792 s each on 4 vCPUs (AMD EPYC).", "r²SCAN relaxation of the glass in the DFT code, 6 runs (108 atoms): 270 to 748 s each on 16 vCPUs (AMD EPYC, Intel Xeon).", "levels of the glass in the DFT code, once with HSE06 and twice with dielectric-dependent PBE0, 6 runs (108 atoms): 452 to 704 s each on 16 vCPUs (AMD EPYC, Intel Xeon).", "melt and quench of the insulator on the channel with PET-MAD, 10 runs (289 atoms): 1,244 to 2,192 s each on 16 vCPUs (AMD EPYC).", "r²SCAN relaxation of the stack in the DFT code, 10 runs (379 atoms): 431 to 1,512 s each on 16 vCPUs (AMD EPYC, Intel Xeon)."]}